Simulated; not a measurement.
{"formula": "C11H12O5N2", "space_group": "P1", "property": "band gap", "method": {"name": "HSE06, without phonons or spin–orbit coupling, but for the values that name the coupling", "program": "dft", "known_error": ""}, "notes": ["Coordinates of k are in the reciprocal axes of the conventional cell."], "values": {"band_gap_eV": 3.69, "gap_type": "indirect", "valence_top_at": "zone-boundary point k = (0.5, −0.5, 0)", "conduction_bottom_at": "zone-boundary point k = (0, 0.5, −0.5)", "least_direct_gap_eV": 3.73, "least_direct_gap_at": "zone-boundary point k = (0.5, −0.5, 0)", "band_gap_with_spin_orbit_eV": 3.69}, "structure": {"cell": {"a": 4.817, "b": 6.034, "c": 9.695, "alpha": 99.78, "beta": 100.5, "gamma": 89.76}, "sites": [["C", "1a", 0, 0, 0], ["C", "1a", 0.0086, 0.8931, 0.4697], ["C", "1a", 0.0332, 0.8547, 0.2182], ["C", "1a", 0.1265, 0.0036, 0.1406], ["C", "1a", 0.1791, 0.9349, 0.6172], ["C", "1a", 0.4535, 0.5223, 0.9334], ["C", "1a", 0.5161, 0.4119, 0.5552], ["C", "1a", 0.5871, 0.4037, 0.7104], ["C", "1a", 0.6842, 0.693, 1.0082], ["C", "1a", 0.7794, 0.8483, 0.9351], ["C", "1a", 0.8165, 0.698, 0.1501], ["H", "1a", 0.067, 0.1197, 0.9404], ["H", "1a", 0.1057, 0.0893, 0.6744], ["H", "1a", 0.1358, 0.7978, 0.6714], ["H", "1a", 0.2906, 0.1275, 0.1936], ["H", "1a", 0.2527, 0.566, 0.966], ["H", "1a", 0.3704, 0.8958, 0.3878], ["H", "1a", 0.2885, 0.4064, 0.5171], ["H", "1a", 0.4051, 0.9467, 0.6181], ["H", "1a", 0.5083, 0.3545, 0.9553], ["H", "1a", 0.5987, 0.5708, 0.5364], ["H", "1a", 0.6167, 0.2753, 0.496], ["H", "1a", 0.6812, 0.8498, 0.8256], ["O", "1a", 0.3998, 0.5164, 0.7824], ["O", "1a", 0.4801, 0.4764, 0.2056], ["O", "1a", 0.748, 0.8777, 0.4478], ["O", "1a", 0.7879, 0.3126, 0.7695], ["O", "1a", 0.9162, 0.4387, 0.3013], ["N", "1a", 0.1561, 0.8751, 0.3626], ["N", "1a", 0.7329, 0.5269, 0.2258]], "relaxed_in": "r²SCAN+rVV10", "starting_structure": "a measured one from the Crystallography Open Database"}, "ground_state": {"method": "r²SCAN+rVV10", "program": "dft", "energy_above_hull_meV_per_atom": 306, "band_gap_eV": 2.77, "magnetic_order": "none"}, "notes_on_the_results": {"notes": ["Spin–orbit coupling doesn't change the gap in r²SCAN on this structure, and so is taken not to change HSE06's.", "The remaining notes are on the crystal's structure and ground state.", "Its volume ends 5% smaller than in the measured structure from which it began. The calculation leaves out thermal and zero-point expansion."]}, "run_times": {"this_property": ["HSE06 single point with band energies (30 atoms, 36 k-points, bands at 5 k-points): 44 s on 16 vCPUs (Intel Xeon).", "r²SCAN single point (30 atoms, 36 k-points): 10 s on 4 vCPUs (AMD EPYC).", "r²SCAN single point (30 atoms, 144 k-points): 15 s on 16 vCPUs (AMD EPYC).", "r²SCAN single point with band energies, 3 runs (30 atoms, 36 k-points): from 5 s (bands at 15 k-points) to 12 s (bands at 138 k-points) on 16 vCPUs, summing to 27 s.", "r²SCAN+SOC single point with band energies (30 atoms, 36 k-points, with a search for the band edges over many further k-points): 37 s on 16 vCPUs (AMD EPYC).", "Together these used 33 vCPU-minutes.", "Of these, the runs added for a study of the band edges with spin–orbit coupling (methods run: r²SCAN, r²SCAN+SOC) used 22 vCPU-minutes.", "A calculation may also rest on runs that weren't added for it."]}}